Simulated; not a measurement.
{"formula": "Co6GeSi", "space_group": "P4/mmm", "property": "magnetocrystalline anisotropy and orbital moments", "method": {"name": "r²SCAN with spin–orbit coupling, in the projected form, by second variation, summed by tetrahedra, without the spins' canting", "program": "dft", "known_error": "On 20 ferromagnetic metals in our tests, given their measured structures and orders, it had the measured easy direction for 16 and the anisotropy constant within a factor of two for 10, but another order can reverse its sign. r²SCAN has no unique form for spins that can tilt. On 60 random magnets with small cells, in the DFT code but with smearing, older PAW data and coarser k-meshes, the spin–orbit part in its multicollinear form, which we trust less, differed from the projected form's by a median of 21%, and had the other sign for 6."}, "notes": ["The anisotropy is for 0 K, and includes the dipolar energy. We haven't tested the orbital moments against measurements.", "An element's sites are numbered as they come in the structure.", "The remaining notes are on the crystal's structure and ground state.", "r²SCAN puts the magnetic metals Cr, Fe and Co too low in energy beside many of their compounds, so one that has been made can seem unstable, most of all where that element is among its competing phases.", "r²SCAN can give a metal moments that are too large, or that the real one lacks, and can choose the wrong order."], "values": {"anisotropy_constant_MJ_per_m3": -0.85, "anisotropy_energy_meV_per_magnetic_atom": -0.078, "easy_plane_at_right_angles_to": "c", "direction_is_clear_of_the_k_point_error": true, "field_that_turns_it_out_of_the_plane_T": 1.8, "spin_magnetisation_T": 1.18, "orbital_moments_μB": {"spins along c": {"Co1": 0.078, "Co2": 0.098, "Co3": 0.041, "Si": -0.004}, "spins along a": {"Co1": 0.086, "Co2": 0.105, "Co3": 0.04, "Si": -0.003}}}, "structure": {"cell": {"a": 3.951, "c": 5.632}, "sites": [["Co", "1a", 0, 0, 0], ["Co", "1d", 0.5, 0.5, 0.5], ["Co", "4i", 0, 0.5, 0.2435], ["Ge", "1b", 0, 0, 0.5], ["Si", "1c", 0.5, 0.5, 0]], "relaxed_in": "r²SCAN", "starting_structure": "a calculated one from the Open Quantum Materials Database"}, "ground_state": {"method": "r²SCAN", "program": "dft", "energy_above_hull_meV_per_atom": 15, "magnetic_order": "ferromagnetic"}, "notes_on_the_results": {"notes": ["Spin–orbit coupling is added to the collinear state by second variation. In r²SCAN the spin moments within atomic spheres are Co1 1.99, Co2 1.76, Co3 1.44 μB.", "The spins lie in the plane at right angles to c. Along c they cost 0.078 meV per magnetic atom more, so K = −0.85 MJ/m³, to within about 0.04 from the k-points and how they are summed.", "In meV per magnetic atom, the energy along a less that along c is made of −0.070 from spin–orbit coupling in second variation with smearing, −0.008 from removing the smearing and +0.000 from the dipolar fields between the atoms (without a sample's shape). Half the change in each element's spin–orbit energy is Co −0.068, Ge −0.003, Si +0.001. That splits what two elements cause together equally between them, and would add up to the first part if second order were exact.", "Orbital moments are means over a site's atoms, projected on orthogonalised (Löwdin) atomic orbitals, in second variation, and positive where parallel to the atom's spin.", "As a magnet it has no easy axis, and so no magnetic hardness.", "The dipolar part is summed over the spin density of the run without spin–orbit coupling. It leaves out each atom's field on itself, taking an atom to be all the points that lie nearest to it.", "In its projected form, r²SCAN sees the spin density only along the direction that is being tested, so a tilt of the spins away from that direction has no exchange field. Symmetry lets the spins cant when they lie along some of these directions. The projected form leaves out the energy of that canting, which can exceed the whole anisotropy, and reverse its sign.", "By the DFT code's own check, the state without spin–orbit coupling may be unstable. No lower one was sought, and it could have another anisotropy.", "The finest k-mesh has 4,000 points. The directions' energies are summed on it by tetrahedra, which have no smearing but converge more slowly with the k-mesh. The density, the spin and orbital moments and the elements' shares have a Gaussian smearing of 0.1 eV. The PAW data and the cutoff, of 561 eV, are the defaults of the DFT code."]}, "run_times": {"this_property": ["r²SCAN single point (8 atoms, 500 k-points, spin-polarised): 41 s on 4 vCPUs (Intel Xeon).", "NumPy and SciPy, dipolar sum over the spin density: 6 s on 4 vCPUs (Intel Xeon).", "r²SCAN single point with force-theorem magnetic anisotropy, continued from the converged state (8 atoms, 500 k-points, 4,000-point k-mesh for the non-self-consistent bands, spin-polarised): 5.1 min on 4 vCPUs (Intel Xeon).", "Together these used 23 vCPU-minutes."]}}